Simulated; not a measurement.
{"formula": "Cs2HgSiCl6", "space_group": "Fm-3m", "property": "refractive index and optical absorption", "method": {"name": "r²SCAN+rVV10 by independent particles, moved to HSE06's gap, without excitons, local fields, phonons or spin–orbit coupling", "program": "dft", "known_error": "In our tests on 54 crystals with direct gaps over 1.2 eV, it missed the refractive index measured below the gap by 3% on average, while Abbe numbers were about a quarter too high, and absorption near the edge was often only half the measured."}, "notes": ["The onsets share the error of HSE06's gap. In our tests on 150 semiconductors to which it gave 1 to 4 eV, HSE06 missed the measured gap by 0.3 eV on average, and was up to about 1 eV too narrow in ionic ones.", "The remaining notes are on the crystal's structure and ground state.", "The gap of a halide in r²SCAN+rVV10 is typically 25 to 35% too narrow, by our tests."], "structure": {"cell": {"a": 10.689}, "sites": [["Cs", "8c", 0.25, 0.25, 0.25], ["Hg", "4a", 0, 0, 0], ["Si", "4b", 0.5, 0.5, 0.5], ["Cl", "24e", 0.2915, 0, 0]], "relaxed_in": "r²SCAN+rVV10", "starting_structure": "a calculated one from the Alexandria database"}, "values": {"refractive_index_at_long_wavelengths": 1.89, "electronic_permittivity": 3.57, "refractive_index_at_589_nm": 1.99, "abbe_number": 9.1, "onset_of_direct_absorption_at_1_per_μm_eV": 3.22, "onset_above_band_gap_eV": 0.52, "onset_of_direct_absorption_at_10_per_μm_eV": 3.22, "direct_absorption_at_589_nm_per_μm": 0, "efficiency_of_an_ideal_solar_cell_0.5_μm_thick_by_direct_absorption_percent": 2.2}, "ground_state": {"method": "r²SCAN+rVV10", "program": "dft", "energy_above_hull_meV_per_atom": 89, "magnetic_order": "none"}, "notes_on_the_results": {"notes": ["Every transition is moved up by 0.41 eV, which makes the least direct gap 3.22 eV, as in HSE06. The band gap in HSE06 is 2.70 eV, and without phonons nothing is absorbed between the two.", "The transition across r²SCAN+rVV10's least direct gap, at L, is allowed: its Kane energy 2|p|²/m is 2.81 eV, as a mean over polarisations.", "Up to 10 eV, the mean ε₂, smoothed by 0.1 eV, has peaks of 4.8 at 3.3 eV, 3.5 at 5.6 eV, 3.9 at 8.0 eV and 4.3 at 9.0 eV.", "Sunlight (AM1.5G) offers 4.0 mA/cm² above the band gap of 2.70 eV, of which a film 500 nm thick on a mirror, with no reflection at its front, absorbs 1.0 by direct transitions. With only the radiative loss of a perfect absorber with that gap, a film's efficiency would be 2.2%. With so indirect a gap a real film also absorbs with a phonon's help, as silicon does, and could be far more efficient."]}, "run_times": {"this_property": ["HSE06 single point with band energies (10 atoms, 3×3×3 k-mesh, bands at 4 k-points): 14 s on 16 vCPUs (Intel Xeon).", "r²SCAN+rVV10 single point with independent-particle optics (10 atoms, 4×4×4 k-mesh, 96 bands, k·p interpolation between the k-points): 28 s on 4 vCPUs (Intel Xeon).", "r²SCAN+rVV10 single point with independent-particle optics (10 atoms, 4×4×4 k-mesh, 1 k-point for the optics, 23 empty bands): 21 s on 4 vCPUs (Intel Xeon).", "Together these used 7.0 vCPU-minutes."]}}